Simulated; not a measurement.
{"formula": "Tl2SrO4", "space_group": "Pnma", "property": "effective masses", "method": {"name": "r²SCAN without spin–orbit coupling or phonons, as the bare bands' conductivity masses, averaged over each edge's carriers at 300 K", "program": "Our DFT code and BoltzTraP2 26.3.1"}, "notes": ["A carrier's mass is the harmonic mean over directions.", "The distance to the next band is the least at one k-point, among the states within 0.1 eV of the edge.", "Spin–orbit coupling on its heavy atoms can change the masses markedly."], "caution": "Some of these results are doubtful; see the notes after them.", "structure": {"cell": {"a": 10.076, "b": 3.43, "c": 11.767}, "sites": [["Tl", "4c", 0.0769, 0.25, 0.3907], ["Tl", "4c", 0.0789, 0.25, 0.8917], ["Sr", "4c", 0.246, 0.25, 0.1514], ["O", "4c", 0.0864, 0.25, 0.5745], ["O", "4c", 0.2883, 0.25, 0.8211], ["O", "4c", 0.3748, 0.25, 0.5233], ["O", "4c", 0.4817, 0.25, 0.2795]], "relaxed_in": "r²SCAN", "starting_structure": "a measured one from the Crystallography Open Database"}, "values": {"electron_mass_mₑ": 0.19, "electron_masses_by_direction_mₑ": {"along a": 0.17, "along b": 0.18, "along c": 0.21}, "electron_density_of_states_mass_mₑ": 0.18, "effective_density_of_conduction_states_at_300_K_per_cm3": 1.9e+18, "conduction_bottom_at": "Γ", "distance_to_the_next_conduction_band_eV": 1.68, "hole_mass_mₑ": 2.2, "hole_masses_by_direction_mₑ": {"along c": 1.8, "along a": 1.9, "along b": 3.8}, "hole_density_of_states_mass_mₑ": 2.4, "effective_density_of_valence_states_at_300_K_per_cm3": 9.3e+19, "valence_top_at": "Γ", "distance_to_the_next_valence_band_eV": 0.07}, "ground_state": {"method": "r²SCAN", "program": "our DFT code", "energy_above_hull_meV_per_atom": 0, "magnetic_order": "none"}, "notes_on_the_results": {"notes": ["The gap of these bands, 0.47 eV, is well under HSE06's with spin–orbit coupling, 1.17, so a light band's mass is probably too light.", "The remaining notes are on the crystal's structure and ground state.", "Only estimates put some other structures of this formula higher, so one may still be lower. They rest partly on a stored DFT result in ABINIT's r²SCAN, shifted by a fit to the scale of our DFT code's r²SCAN, and partly on a structure that a learned potential relaxed, and DFT didn't.", "In r²SCAN, a gap as narrow as this crystal's is often half the real one, or less."], "on_the_method": {"known_error": "These bands' gap is far from HSE06's, which our tests don't cover, and a light band's mass can then be off by a factor of two or more."}}, "run_times": {"this_property": ["Our DFT code, r²SCAN single point with band energies, 6 runs (28 atoms, 81 k-points): from 13 s (bands at 36 k-points) to 57 s (bands at 257 k-points) on 16 vCPUs (AMD EPYC), summing to 3.7 min.", "BoltzTraP2, band interpolation and Boltzmann transport (28 atoms, 9 bands, 621 irreducible k-points): 16 s on 4 vCPUs (AMD EPYC).", "Together these used 61 vCPU-minutes."]}}